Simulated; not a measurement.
{"material": "KTaO₃/Ba₀.₅Pb₀.₅SnO₃ on KTaO₃(001)", "family": "junctions of perovskite oxides", "design": {"substrate": "KTaO3", "face": "001", "first": "KTaO3", "second": "Ba0.5Pb0.5SnO3"}, "junction": "KTaO₃/Ba₀.₅Pb₀.₅SnO₃ on KTaO₃(001)", "structure": "perovskite", "substrate": "KTaO₃", "face": "(001)", "method": {"program": "dft", "version": "0.2.0 for most permittivities and relaxations of superlattices", "settings": "PAW at 520 eV. Each layer is relaxed in r²SCAN as a strained bulk crystal. Its band edges are those of a dielectric-dependent hybrid, which is PBE0 with its share of exact exchange set once to the inverse of the layer's electronic permittivity in r²SCAN. r²SCAN adds the shifts from a finer k-mesh and from spin–orbit coupling. The potentials at the atoms of an r²SCAN superlattice line up the two layers, whose middles are held while the interfaces relax, and the barriers are the mean of its two interfaces'."}, "check_against_measurements": {"summary": "The barrier for holes was compared with five measured junctions (Schafranek et al., 2011; Treske et al., 2015; Baniecki et al., 2017; Kim et al., 2019; Hoffmann et al., 2026), which are too few for a verdict. Two of the five are photoemission values that their authors think 0.3 and 0.4 eV too small, and two more junctions were left out since laboratories disagree. Its mean error was 0.58 eV in a value, more than the measured values' mean size of 0.34 eV, and 0.43 eV in a change between two junctions, which beats predicting no change (0.73 eV) only through one of the five. Two barriers calculated as 1.1 eV were measured as 0.16 and 0.30 eV, and one calculated as −0.54 eV as 0.15 eV. HSE06, which hadn't been chosen beforehand, did better on the same five, with 0.37 eV in a value and 0.16 eV in a change. The barrier for electrons did worse than predicting no change, with a mean error of 1.2 eV on six junctions, whose values were derived from valence offsets and gaps, or from tunnelling fits that their authors call underestimates (Kim et al., 2017 and 2019; Cho et al., 2021). Alloys and the gaps are unchecked.", "properties": {"barrier for holes": {"bar": "missed, with too few cases, an error in a change of 0.43 eV, against a bar of 0.35 and 0.73 for predicting no change, and an error in a value of 0.58 eV, against a bar of 0.17", "least_change_taken_as_resolved": "0.75 eV"}}, "failed": {"barrier for electrons": "an error in a change of 0.83 eV, against a bar of 0.13 and 0.27 for predicting no change"}}, "warnings": "An alloy is one small ordered cell, the interfaces are undoped, and the atoms don't vibrate. Whether a layer could be grown, or would relax its strain, separate or take another structure, is untested. Each bulk layer keeps a centre of inversion, so a ferroelectric is calculated unpolarised. The superlattice's free planes can polarise. In five junctions with a titanate, barring their moves in the plane changed the r²SCAN line-up by up to 0.05 eV. Relaxed in the DFT code's r²SCAN, eleven alloys' lattice constants lay from 0.1% below to 0.8% above the interpolated ones, so an alloy's strains can be out by that much. Two B cations in equal amounts are in rock-salt order, whose gap may be far from a random alloy's. The layers share an AO plane at one interface and a BO₂ plane at the other, and the barriers are the mean of the two. Those planes leave no charge even where the cations' valences differ, so any electron gas is left out.", "definitions": "The barrier for electrons is the second layer's conduction edge less the first's, and that for holes is the first's valence edge less the second's. Of the four methods, the last is the result, and the only one that the check against measurements speaks of. The substrate only sets the lattice in the plane. Strain is positive under tension, against a lattice that in an alloy is interpolated linearly between calculated ones.", "barriers_from_the_first_layer_into_the_second_eV": {"r²SCAN": {"electrons": -0.291, "holes": -0.161}, "HSE06": {"electrons": -0.419, "holes": -0.322}, "dielectric-dependent hybrid": {"electrons": -0.453, "holes": -0.295}, "that hybrid with spin–orbit coupling": {"electrons": -0.316, "holes": -0.3}}, "calculated_alignment": "straddling (type I)", "layers": [{"material": "KTaO₃", "is_an_ordered_model_of_an_alloy": false, "strains_along_the_cell_vectors_in_the_plane_percent": [0.0, 0.0], "principal_strains_in_the_plane_percent": [0.0, 0.0], "strain_along_the_growth_percent": -0.0, "mean_bonds_A": {"Ta–O": 1.995}, "mean_B_O_B_angles_degrees": {"in the plane": 180.0, "across the plane": 180.0}, "electronic_permittivity_r2scan": 4.91, "share_of_exact_exchange": 0.204, "orbitals_of_the_edges_r2scan": {"valence": {"O 2p": 1.0}, "conduction": {"Ta 5d": 1.0}}, "gap_eV": {"r²SCAN": 2.626, "HSE06": 3.579, "dielectric-dependent hybrid": 3.922, "that hybrid with spin–orbit coupling": 3.775}, "structure_before_relaxing_A": {"symbols": ["O", "O", "O", "O", "O", "O", "O", "O", "O", "O", "O", "O", "Ta", "Ta", "Ta", "Ta", "K", "K", "K", "K"], "cell": [[5.643, 0.0, 0.0], [0.0, 5.643, 0.0], [0.0, 0.0, 7.98]], "positions": [[1.269675, 1.551825, -0.19951], [4.091175, 1.269675, 0.19951], [1.551825, 4.373325, -0.19951], [4.373325, 4.091175, 0.19951], [0.282136, 0.0, 1.995], [2.539364, 2.8215, 1.995], [1.269675, 1.551825, 4.18951], [4.091175, 1.269675, 3.79049], [1.551825, 4.373325, 4.18951], [4.373325, 4.091175, 3.79049], [-0.282136, 0.0, 5.985], [3.103636, 2.8215, 5.985], [0.0, 0.0, 0.0], [2.8215, 2.8215, 0.0], [0.0, 0.0, 3.99], [2.8215, 2.8215, 3.99], [2.8215, 0.0, 1.995], [0.0, 2.8215, 1.995], [2.8215, 0.0, 5.985], [0.0, 2.8215, 5.985]]}, "structure_after_relaxing_A": {"symbols": ["O", "O", "O", "O", "O", "O", "O", "O", "O", "O", "O", "O", "Ta", "Ta", "Ta", "Ta", "K", "K", "K", "K"], "cell": [[5.643, 0.0, 0.0], [0.0, 5.643, 0.0], [0.0, 0.0, 7.979833]], "positions": [[1.410542, 1.410984, 7.979311], [4.232042, 1.410516, 0.000522], [1.410958, 4.232484, 7.979311], [4.232458, 4.232016, 0.000522], [0.000791, -5.2e-05, 1.994958], [2.820709, 2.821448, 1.994958], [1.410542, 1.410984, 3.990439], [4.232042, 1.410516, 3.989395], [1.410958, 4.232484, 3.990439], [4.232458, 4.232016, 3.989395], [5.642209, 5.2e-05, 5.984875], [2.822291, 2.821552, 5.984875], [0.0, -0.0, 0.0], [2.8215, 2.8215, 0.0], [0.0, -0.0, 3.989917], [2.8215, 2.8215, 3.989917], [2.821659, -0.000217, 1.994958], [-0.000159, 2.821283, 1.994958], [2.821341, 0.000217, 5.984875], [0.000159, 2.821717, 5.984875]]}}, {"material": "Ba₀.₅Pb₀.₅SnO₃", "is_an_ordered_model_of_an_alloy": true, "strains_along_the_cell_vectors_in_the_plane_percent": [-2.72, -2.72], "principal_strains_in_the_plane_percent": [-2.72, -2.72], "strain_along_the_growth_percent": 2.97, "mean_bonds_A": {"Sn–O": 2.053}, "mean_B_O_B_angles_degrees": {"in the plane": 161.5, "across the plane": 174.3}, "electronic_permittivity_r2scan": 4.89, "share_of_exact_exchange": 0.205, "orbitals_of_the_edges_r2scan": {"valence": {"O 2s": 0.008, "O 2p": 0.706, "Sn 5p": 0.016, "Pb 6s": 0.263, "Pb 6p": 0.006}, "conduction": {"O 2s": 0.177, "O 2p": 0.178, "Sn 5s": 0.601, "Ba 6s": 0.014, "Pb 6s": 0.026}}, "gap_eV": {"r²SCAN": 2.175, "HSE06": 2.838, "dielectric-dependent hybrid": 3.174, "that hybrid with spin–orbit coupling": 3.159}, "structure_before_relaxing_A": {"symbols": ["O", "O", "O", "O", "O", "O", "O", "O", "O", "O", "O", "O", "Sn", "Sn", "Sn", "Sn", "Ba", "Pb", "Ba", "Pb"], "cell": [[5.643, 0.0, 0.0], [0.0, 5.643, 0.0], [0.0, 0.0, 8.340045]], "positions": [[1.269675, 1.551825, -0.208523], [4.091175, 1.269675, 0.208523], [1.551825, 4.373325, -0.208523], [4.373325, 4.091175, 0.208523], [0.282121, 0.0, 2.085011], [2.539379, 2.8215, 2.085011], [1.551825, 1.269675, 4.378545], [4.373325, 1.551825, 3.9615], [1.269675, 4.091175, 4.378545], [4.091175, 4.373325, 3.9615], [-0.282121, 0.0, 6.255034], [3.103621, 2.8215, 6.255034], [0.0, 0.0, 0.0], [2.8215, 2.8215, 0.0], [0.0, 0.0, 4.170023], [2.8215, 2.8215, 4.170023], [2.8215, 0.0, 2.085011], [0.0, 2.8215, 2.085011], [2.8215, 0.0, 6.255034], [0.0, 2.8215, 6.255034]]}, "structure_after_relaxing_A": {"symbols": ["O", "O", "O", "O", "O", "O", "O", "O", "O", "O", "O", "O", "Sn", "Sn", "Sn", "Sn", "Ba", "Pb", "Ba", "Pb"], "cell": [[5.643, 0.0, 0.0], [0.0, 5.643, 0.0], [0.0, -0.028123, 8.446365]], "positions": [[1.17475, 1.619693, 8.401829], [4.011114, 1.191185, 0.030936], [1.631886, 4.423692, 8.415429], [4.46825, 3.995184, 0.044536], [0.052308, -0.007031, 2.111591], [2.66259, 2.814469, 2.111591], [1.631886, 1.177123, 4.254118], [4.46825, 1.633754, 4.178647], [1.17475, 3.981122, 4.267718], [4.011114, 4.437753, 4.192247], [5.590692, -0.021093, 6.334774], [2.98041, 2.800407, 6.334774], [-0.0, 0.0, -0.0], [2.8215, 2.8215, -0.0], [-0.0, -0.014062, 4.223182], [2.8215, 2.807438, 4.223182], [2.836534, -0.007031, 2.111591], [0.098902, 2.814469, 2.111591], [2.806466, -0.021093, 6.334774], [-0.098902, 2.800407, 6.334774]]}}], "superlattice": {"thicknesses_A": {"Ba₀.₅Pb₀.₅SnO₃": 23.2, "KTaO₃": 25.9}, "atoms_held": [1, 3, 6, 8, 11, 14, 17, 20, 23, 26, 29, 31, 34, 36, 39, 42, 45, 48, 51, 53, 56, 59, 63, 66, 70, 73, 76, 79, 82, 85, 89, 92, 95, 98, 102, 105, 108, 111, 115, 118], "structure_before_relaxing_A": {"symbols": ["O", "O", "O", "O", "O", "O", "O", "O", "O", "O", "O", "O", "O", "O", "O", "O", "O", "O", "O", "O", "O", "O", "O", "O", "O", "O", "O", "O", "O", "O", "O", "O", "O", "Sn", "Sn", "Sn", "Sn", "Sn", "Sn", "Sn", "Sn", "Sn", "Sn", "Sn", "Ba", "Ba", "Ba", "Pb", "Pb", "Pb", "Ba", "Ba", "Pb", "Pb", "Pb", "O", "O", "O", "O", "O", "O", "O", "O", "O", "O", "O", "O", "O", "O", "O", "O", "O", "O", "O", "O", "O", "O", "O", "O", "O", "O", "O", "O", "O", "O", "O", "O", "O", "O", "O", "O", "O", "O", "O", "Ta", "Ta", "Ta", "Ta", "Ta", "Ta", "Ta", "Ta", "Ta", "Ta", "Ta", "Ta", "Ta", "K", "K", "K", "K", "K", "K", "K", "K", "K", "K", "K", "K", "K"], "cell": [[5.643, 0.0, 0.0], [0.0, 5.643, 0.0], [0.0, -0.077338, 49.161961]], "positions": [[1.17475, 1.570478, 49.117425], [1.17475, 1.619693, 8.401829], [1.17475, 1.59157, 16.848194], [4.011114, 1.163062, 8.477301], [4.011114, 1.134939, 16.923666], [1.631886, 4.374477, 49.131025], [1.631886, 4.423692, 8.415429], [1.631886, 4.395569, 16.861794], [4.46825, 3.967061, 8.490901], [4.46825, 3.938938, 16.937266], [0.052308, 5.635969, 2.111591], [0.052308, 5.607846, 10.557956], [0.052308, 5.579723, 19.004321], [2.66259, 2.814469, 2.111591], [2.66259, 2.786346, 10.557956], [2.66259, 2.758223, 19.004321], [1.631886, 1.177123, 4.254118], [1.631886, 1.149, 12.700483], [1.631886, 1.120877, 21.146848], [4.46825, 1.633754, 4.178647], [4.46825, 1.605631, 12.625012], [4.46825, 1.577508, 21.071377], [1.17475, 3.981122, 4.267718], [1.17475, 3.952999, 12.714083], [1.17475, 3.924876, 21.160448], [4.011114, 4.437753, 4.192247], [4.011114, 4.40963, 12.638612], [4.011114, 4.381507, 21.084977], [5.590692, 5.621907, 6.334774], [5.590692, 5.593784, 14.781139], [2.98041, 2.800407, 6.334774], [2.98041, 2.772284, 14.781139], [2.98041, 2.744161, 23.227504], [-0.0, 0.0, 0.0], [-0.0, 5.614877, 8.446365], [-0.0, 5.586754, 16.89273], [2.8215, 2.793377, 8.446365], [2.8215, 2.765254, 16.89273], [-0.0, 5.628938, 4.223182], [-0.0, 5.600815, 12.669547], [-0.0, 5.572692, 21.115912], [2.8215, 2.807438, 4.223182], [2.8215, 2.779315, 12.669547], [2.8215, 2.751192, 21.115912], [2.836534, 5.635969, 2.111591], [2.836534, 5.607846, 10.557956], [2.836534, 5.579723, 19.004321], [0.098902, 2.814469, 2.111591], [0.098902, 2.786346, 10.557956], [0.098902, 2.758223, 19.004321], [2.806466, 5.621907, 6.334774], [2.806466, 5.593784, 14.781139], [5.544098, 2.800407, 6.334774], [5.544098, 2.772284, 14.781139], [5.544098, 2.744161, 23.227504], [1.410542, 1.333646, 25.22194], [1.410542, 1.333646, 33.201773], [1.410542, 1.333646, 41.181606], [4.232042, 1.333178, 25.222984], [4.232042, 1.333178, 33.202817], [4.232042, 1.333178, 41.18265], [4.232042, 1.410516, 0.000522], [1.410958, 4.155146, 25.22194], [1.410958, 4.155146, 33.201773], [1.410958, 4.155146, 41.181606], [4.232458, 4.154678, 25.222984], [4.232458, 4.154678, 33.202817], [4.232458, 4.154678, 41.18265], [4.232458, 4.232016, 0.000522], [0.000791, 5.56561, 27.21742], [0.000791, 5.56561, 35.197253], [0.000791, 5.56561, 43.177086], [2.820709, 2.74411, 27.21742], [2.820709, 2.74411, 35.197253], [2.820709, 2.74411, 43.177086], [1.410542, 1.333646, 29.212901], [1.410542, 1.333646, 37.192734], [1.410542, 1.333646, 45.172567], [4.232042, 1.333178, 29.211857], [4.232042, 1.333178, 37.19169], [4.232042, 1.333178, 45.171523], [1.410958, 4.155146, 29.212901], [1.410958, 4.155146, 37.192734], [1.410958, 4.155146, 45.172567], [4.232458, 4.154678, 29.211857], [4.232458, 4.154678, 37.19169], [4.232458, 4.154678, 45.171523], [5.642209, 5.565714, 23.227504], [5.642209, 5.565714, 31.207337], [5.642209, 5.565714, 39.18717], [5.642209, 5.565714, 47.167003], [2.822291, 2.744214, 31.207337], [2.822291, 2.744214, 39.18717], [2.822291, 2.744214, 47.167003], [-0.0, 5.565662, 25.222462], [-0.0, 5.565662, 33.202295], [-0.0, 5.565662, 41.182128], [2.8215, 2.744162, 25.222462], [2.8215, 2.744162, 33.202295], [2.8215, 2.744162, 41.182128], [2.8215, 2.8215, -0.0], [-0.0, 5.565662, 29.212379], [-0.0, 5.565662, 37.192212], [-0.0, 5.565662, 45.172045], [2.8215, 2.744162, 29.212379], [2.8215, 2.744162, 37.192212], [2.8215, 2.744162, 45.172045], [2.821659, 5.565445, 27.21742], [2.821659, 5.565445, 35.197253], [2.821659, 5.565445, 43.177086], [5.642841, 2.743945, 27.21742], [5.642841, 2.743945, 35.197253], [5.642841, 2.743945, 43.177086], [2.821341, 5.565879, 23.227504], [2.821341, 5.565879, 31.207337], [2.821341, 5.565879, 39.18717], [2.821341, 5.565879, 47.167003], [0.000159, 2.744379, 31.207337], [0.000159, 2.744379, 39.18717], [0.000159, 2.744379, 47.167003]]}, "structure_after_relaxing_A": {"symbols": ["O", "O", "O", "O", "O", "O", "O", "O", "O", "O", "O", "O", "O", "O", "O", "O", "O", "O", "O", "O", "O", "O", "O", "O", "O", "O", "O", "O", "O", "O", "O", "O", "O", "Sn", "Sn", "Sn", "Sn", "Sn", "Sn", "Sn", "Sn", "Sn", "Sn", "Sn", "Ba", "Ba", "Ba", "Pb", "Pb", "Pb", "Ba", "Ba", "Pb", "Pb", "Pb", "O", "O", "O", "O", "O", "O", "O", "O", "O", "O", "O", "O", "O", "O", "O", "O", "O", "O", "O", "O", "O", "O", "O", "O", "O", "O", "O", "O", "O", "O", "O", "O", "O", "O", "O", "O", "O", "O", "O", "Ta", "Ta", "Ta", "Ta", "Ta", "Ta", "Ta", "Ta", "Ta", "Ta", "Ta", "Ta", "Ta", "K", "K", "K", "K", "K", "K", "K", "K", "K", "K", "K", "K", "K"], "cell": [[5.643, 0.0, 0.0], [0.0, 5.643, 0.0], [0.0, -0.077338, 49.161961]], "positions": [[1.419336, 1.371966, 49.243211], [1.17475, 1.619693, 8.401829], [1.178907, 1.586789, 16.858617], [4.011114, 1.163062, 8.477301], [4.004517, 1.124409, 16.941204], [1.458366, 4.146001, 49.276512], [1.631886, 4.423692, 8.415429], [1.634941, 4.396379, 16.87084], [4.46825, 3.967061, 8.490901], [4.477229, 3.93001, 16.913706], [-0.016645, 5.781613, 2.129875], [0.052308, 5.607846, 10.557956], [0.037666, 5.457636, 19.012128], [2.879705, 2.780917, 2.101194], [2.66259, 2.786346, 10.557956], [2.685835, 2.785147, 19.012646], [1.629585, 1.177715, 4.254275], [1.631886, 1.149, 12.700483], [1.593314, 1.148871, 21.135923], [4.474716, 1.650383, 4.218213], [4.46825, 1.605631, 12.625012], [4.469778, 1.584473, 21.0927], [1.174184, 3.990875, 4.202591], [1.17475, 3.952999, 12.714083], [1.147103, 3.904676, 21.160246], [4.007681, 4.440657, 4.196009], [4.011114, 4.40963, 12.638612], [4.039557, 4.345086, 21.123269], [5.597263, 5.511291, 6.334566], [5.590692, 5.593784, 14.781139], [2.966219, 2.825613, 6.333324], [2.98041, 2.772284, 14.781139], [2.853433, 2.739803, 23.235158], [-0.004745, -0.013068, 0.016945], [0.0, 5.614877, 8.446365], [-0.000105, 5.590415, 16.895252], [2.8215, 2.793377, 8.446365], [2.822806, 2.764026, 16.899976], [-0.00629, 5.629694, 4.225837], [0.0, 5.600815, 12.669547], [-0.005229, 5.575629, 21.129198], [2.803708, 2.812263, 4.214505], [2.8215, 2.779315, 12.669547], [2.814402, 2.750324, 21.130083], [2.800941, 5.619153, 2.090796], [2.836534, 5.607846, 10.557956], [2.83214, 5.589426, 19.03671], [-0.107146, 2.690845, 2.141001], [0.098902, 2.786346, 10.557956], [0.085823, 2.850959, 18.99738], [2.805344, 5.636996, 6.334429], [2.806466, 5.593784, 14.781139], [5.539536, 2.890795, 6.338541], [5.544098, 2.772284, 14.781139], [5.605163, 2.73519, 23.026696], [1.402528, 1.346465, 25.212354], [1.410542, 1.333646, 33.201773], [1.411492, 1.333942, 41.181103], [4.232302, 1.336635, 25.228505], [4.232042, 1.333178, 33.202817], [4.230083, 1.333862, 41.18139], [4.192897, 1.422002, 0.081315], [1.413904, 4.161038, 25.205246], [1.410958, 4.155146, 33.201773], [1.411549, 4.152475, 41.18207], [4.244056, 4.147965, 25.218491], [4.232458, 4.154678, 33.202817], [4.230113, 4.152478, 41.182365], [4.217117, 4.187185, 0.105409], [0.003261, 5.565924, 27.209775], [0.000791, 5.56561, 35.197253], [-0.001551, 5.565465, 43.173843], [2.816203, 2.749398, 27.209656], [2.820709, 2.74411, 35.197253], [2.820489, 2.740439, 43.178693], [1.409211, 1.334684, 29.207672], [1.410542, 1.333646, 37.192734], [1.413197, 1.3353, 45.172815], [4.230195, 1.334523, 29.204763], [4.232042, 1.333178, 37.19169], [4.226216, 1.336121, 45.174626], [1.408803, 4.156005, 29.209328], [1.410958, 4.155146, 37.192734], [1.412795, 4.147945, 45.166975], [4.230143, 4.156636, 29.206247], [4.232458, 4.154678, 37.19169], [4.224791, 4.149028, 45.168337], [5.624071, 5.587604, 23.234906], [5.641212, 5.566791, 31.203707], [5.642209, 5.565714, 39.18717], [5.64239, 5.552793, 47.132292], [2.82167, 2.744596, 31.203818], [2.822291, 2.744214, 39.18717], [2.816188, 2.749254, 47.19348], [-0.019705, 5.563785, 25.208799], [0.0, 5.565662, 33.202295], [-0.000633, 5.564366, 41.193821], [2.802217, 2.74156, 25.209287], [2.8215, 2.744162, 33.202295], [2.821031, 2.742642, 41.172395], [2.808499, 2.816067, -0.017964], [-0.002057, 5.566817, 29.207557], [0.0, 5.565662, 37.192212], [-0.00074, 5.559356, 45.196756], [2.818924, 2.745643, 29.207858], [2.8215, 2.744162, 37.192212], [2.819981, 2.739266, 45.147856], [2.815375, 5.566492, 27.215521], [2.821659, 5.565445, 35.197253], [2.820573, 5.563198, 43.17663], [5.636658, 2.744883, 27.215881], [5.642841, 2.743945, 35.197253], [5.641613, 2.741171, 43.177326], [2.807974, 5.563681, 23.198083], [2.820616, 5.566454, 31.205512], [2.821341, 5.565879, 39.18717], [2.821535, 5.562432, 47.168294], [-0.001062, 2.744829, 31.205406], [0.000159, 2.744379, 39.18717], [-0.006371, 2.737268, 47.182863]]}}, "run_times": ["r²SCAN relaxation of a strained layer in the DFT code, 4 runs (20 atoms): 20 to 51 s each on 16 vCPUs (AMD EPYC, Intel Xeon).", "r²SCAN bands and permittivity of a strained layer in the DFT code, 2 runs (20 atoms): 50 to 86 s each on 16 vCPUs (AMD EPYC).", "r²SCAN, HSE06, dielectric-dependent hybrid and spin–orbit levels of a strained layer in the DFT code, 2 runs (20 atoms): 105 to 134 s each on 16 vCPUs (AMD EPYC).", "r²SCAN relaxation of the superlattice (120 atoms): 179 s on 16 vCPUs (AMD EPYC)."]}